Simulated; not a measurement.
{"formula": "TlPbI3", "space_group": "Cmcm", "property": "relaxed structure and ground state", "method": {"name": "PBE0", "program": "dft", "in_general": "The crystal is relaxed with density functional theory in a plane-wave PAW code, using PBE0, a hybrid functional with a quarter of exact exchange, with spin. DFT starts from a learned potential's guess (PET-MAD or PET-OMat) where that lies near the starting structure, and from the starting structure too where the guess goes far. A few collinear magnetic orders are tried wherever a moment survives, and the relaxation keeps the starting symmetry unless such an order lowers it. All this is at 0 K, for perfectly ordered crystals, without zero-point energy, spin–orbit coupling, a Hubbard U or long-range dispersion forces. Here r²SCAN relaxes each crystal first and searches its magnetic orders. PBE0 then relaxes it again on a coarser k-mesh, and its energy is corrected to the usual mesh by the change that r²SCAN shows between the two. In HSE06, where we tested it, that leaves an error of about 2 meV per atom in an insulator, and up to 20 in a metal. Where both functionals give a crystal no moments and a gap of over 0.15 eV, and r²SCAN shows that the coarser mesh displaces its structure, that is corrected in the same way.", "caveats": ["Spin–orbit coupling, which is left out, may narrow this gap. In our tests on 186 insulators with lead, pooled over methods from PBE and r²SCAN to hybrids and G₀W₀, it took 0.3 eV off the gap in the median, and up to 1.4."]}, "structure": {"cell": {"a": 4.675, "b": 15.434, "c": 11.884}, "sites": [["Tl", "4c", 0, 0.2495, 0.25], ["Pb", "4a", 0, 0, 0], ["I", "4c", 0, 0.9173, 0.25], ["I", "8f", 0, 0.3609, 0.5586]], "relaxed_in": "PBE0", "starting_structure": "a measured one from the Crystallography Open Database", "before_relaxation": {"space_group": "Cmcm", "cell": {"a": 4.625, "b": 14.885, "c": 11.857}, "sites": [["Tl", "4c", 0, 0.2489, 0.25], ["Pb", "4a", 0, 0, 0], ["I", "4c", 0, 0.9224, 0.25], ["I", "8f", 0, 0.3564, 0.5565]]}}, "values": {"volume_Å3_per_atom": 42.87, "density_g_per_cm3": 6.14, "formation_energy_eV_per_atom": -0.753, "band_gap_eV": 3.49, "least_direct_gap_eV": 3.53, "magnetic_order": "none"}, "measured": ["Measured at an unlisted temperature: a = 4.625 Å, b = 14.885 Å and c = 11.857 Å (Zeitschrift für Naturforschung B 32, 975, 1977; COD 7221381). The relaxed volume is 5.0% larger. In the measured cell, the relaxed fractional coordinates put every atom within 0.08 Å of its measured place."], "notes_on_the_results": {"notes": ["Relaxed TlPbI₃: space group Cmcm, 10 atoms in the primitive cell, 42.87 Å³ per atom, 6.14 g/cm³", "Neighbours: Tl has 8 I (2 at 3.49, 4 at 3.68 and 2 at 4.05 Å). Pb has 6 I (2 at 3.23 and 4 at 3.25 Å) [PbI₆ octahedron, angles 86 to 94°]. I1 has 2 Pb at 3.23 Å and 2 Tl at 3.49 Å. I2 has 2 Pb at 3.25 Å (92° apart) and 3 Tl (2 at 3.68 and 1 at 4.05 Å).", "Formation energy: −0.753 eV per atom, from hcp Tl (space group P6_3/mmc), fcc Pb (space group Fm-3m) and solid I₂ (space group Cmce).", "Magnetism: no moments.", "r²SCAN had relaxed the crystal to 42.23 Å³ per atom.", "Band gap (PBE0): 3.49 eV, indirect, from a point near k = (0.21, 0, 0) to the zone-boundary point k = (0, 1, 0). The least direct gap is 3.53 eV, at the zone-boundary point k = (0, 1, 0). Spin–orbit coupling, which is left out, may narrow this gap. In our tests on 186 insulators with lead, pooled over methods from PBE and r²SCAN to hybrids and G₀W₀, it took 0.3 eV off the gap in the median, and up to 1.4. On this structure r²SCAN's gap is 2.55 eV, and direct. Here k is in the reciprocal axes of the conventional cell."]}, "run_times": {"this_calculation": ["r²SCAN single point, 3 runs (10 atoms): from 14 s (12 k-points) to 35 s (96 k-points) on 4 vCPUs (AMD EPYC), summing to 64 s.", "r²SCAN relaxation (10 atoms, 24 k-points, 5 steps): 39 s on 4 vCPUs (AMD EPYC).", "r²SCAN relaxation (10 atoms, 96 k-points, 2 steps): 6 s on 16 vCPUs (AMD EPYC).", "PBE0 relaxation (10 atoms, 12 k-points, 4 steps): 31 s on 16 vCPUs (AMD EPYC).", "r²SCAN single point with band energies, 2 runs (10 atoms, 24 k-points): 17 s (bands at 4 k-points) and 49 s (bands at 49 k-points) on 4 vCPUs (AMD EPYC).", "PBE0 single point with band energies (10 atoms, 24 k-points, bands at 2 k-points): 45 s on 16 vCPUs (Intel Xeon).", "Together these used 33 vCPU-minutes."]}}